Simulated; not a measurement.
{"formula": "Ca3Cu4Si2", "space_group": "C2/m", "property": "plasma frequency and Fermi velocity", "method": {"name": "r²SCAN", "program": "The DFT code and BoltzTraP2 26.3.1", "known_error": "In our tests on 28 metals, its plasma frequencies missed the measured ones by 13% in the median and were mostly too high, most of all in the magnets Fe and FeSn, at 1.7 and 2.6 times the measured."}, "notes": ["BoltzTraP2 interpolated the bands from 853 irreducible k-points. The sums over the Fermi surface are at 300 K, without spin–orbit coupling. The plasma frequency is Drude's, unscreened. All electrons are taken to have one mean free path λ, which isn't calculated. Correlations that make electrons heavier are left out."], "values": {"plasma_frequency_eV": 3.21, "rms_fermi_velocity_1e5_m_per_s": 4.86, "resistivity_times_mean_free_path_1e-16_ohm_m2": 24.9, "lowest_plasma_frequency_eV": 1.78, "highest_plasma_frequency_eV": 4.05, "resistivity_times_mean_free_path_along_best_axis_1e-16_ohm_m2": 15.3, "resistivity_times_mean_free_path_along_worst_axis_1e-16_ohm_m2": 73.0}, "structure": {"cell": {"a": 10.819, "b": 4.071, "c": 8.548, "beta": 111.47}, "sites": [["Ca", "2a", 0, 0, 0], ["Ca", "4i", 0.3767, 0, 0.3054], ["Cu", "4i", 0.1628, 0, 0.4395], ["Cu", "4i", 0.2776, 0, 0.936], ["Si", "4i", 0.3468, 0, 0.7026]], "relaxed_in": "r²SCAN", "starting_structure": "a calculated one from the Alexandria database"}, "ground_state": {"method": "r²SCAN", "program": "dft", "energy_above_hull_meV_per_atom": 50, "magnetic_order": "none"}, "notes_on_the_results": {"notes": ["The plasma frequency is 4.05 eV along b, 3.37 at 2° from the normal to the ab plane and 1.78 at 2° from a, with a root mean square of 3.21. On their own k-mesh, these sums have 0.33 states per eV and atom at the Fermi level.", "The resistivity times λ is 15.3 × 10⁻¹⁶ Ω m² along b, 24.2 at 4° from the normal to the ab plane and 73.0 at 4° from a, with a harmonic mean of 24.9."]}, "run_times": {"this_property": ["r²SCAN single point with band energies, 5 runs (9 atoms, 240 k-points): from 13 s (bands at 134 k-points) to 22 s (bands at 853 k-points) on 16 vCPUs (AMD EPYC), summing to 89 s.", "BoltzTraP2, band interpolation and Boltzmann transport, 3 runs (9 atoms, 5 bands): from 3 s (134 irreducible k-points) to 7 s (853 irreducible k-points) on 4 vCPUs (AMD EPYC), summing to 14 s.", "Together these used 25 vCPU-minutes."]}}